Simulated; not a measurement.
{"material": "amorphous SiO₂/largely crystalline HfO₂ with an oxide layer of 75% Gd and 25% Th", "family": "dipole layers between amorphous silica and largely crystalline hafnia", "design": {"dopant": "Gd", "codopant": "Th", "share": 25}, "added_cations_1e14_per_cm2": {"Gd": 5.44, "Th": 1.81}, "method": "Learned potentials made this structure. NEP89 quenched the two films, and PET-MAD relaxed them, and then, with every mass set to 25 u, melted the middle of the stack at 5000 K, held it at 3200 K for 4.5 ps, cooled it to 1400 K in 9 ps and then to 100 K, and relaxed it. r²SCAN in VASP at 420 eV (PAW, Γ point, dipole correction) then relaxed it for up to 12 steps, towards 0.12 eV/Å. Atoms tagged 0 stayed where the potentials put them, and those tagged 2 moved as one body. A threshold shift is the vacuum step of a blank, which is the same stack with a layer of HfO₂, less this stack's. The learned potential is poor for open 4f shells, so it melted Y in place of Gd, and only the DFT relaxation tells the two apart. There Gd is trivalent, with its 4f electrons held in the core, so their levels are left out of the gap. Our DFT code has no PAW file of Eu, Gd or Yb with 4f in the core, so VASP calculated these cells. The undoped ones are our DFT code's.", "check_against_measurements": "This method missed its check: for six elements, differences between mean shifts were 0.32 V off, where 0.25 was allowed and predicting no change gives 0.44. That supports a large change's direction, and not its size. The other quantities are unchecked. Measured with Gd alone, in other stacks: about −0.35 V from a cap of unknown dose, though +0.11 V without the gate's silicon overlayer (Caraveo-Frescas et al., Applied Physics Letters, 2012). No measured shift was compared for Th.", "limits": "There is no silicon channel, gate metal or fixed charge, and the layer was put at the interface by hand. The potentials have no explicit long-range electrostatics. PET-MAD's energies favour large dipoles more than r²SCAN's do, so it probably exaggerates differences between layers. The slab's free faces can set its gap. The melt's height is fixed by an assumed volume for each oxide, which the added thickness mostly repeats.", "note": "This is one small glass. Its step scatters from glass to glass by 0.6 to 1.2 V, depending on the layer, so only the mean of many is a prediction. A state's shares are of its weight inside VASP's PAW spheres, and another division would give other shares.", "zero_of_the_shifts": "The blank only adds HfO₂ to HfO₂, which should shift nothing, yet its vacuum step lies 0.26 ± 0.05 V from that of the stack with no layer, for an unknown cause. So the zero of these shifts is unsure by about that much, and those from the blank were mostly more negative than the measured ones.", "threshold_shift_of_all_cells_V": {"mean": -0.355, "standard_error": 0.073, "cells": 128, "mean_from_the_stack_with_no_layer": -0.09}, "r2SCAN": {"vacuum_step_hafnia_less_silica_eV": -0.957, "slab_gap_eV": 4.378, "highest_filled_state_shares": {"O": 0.93, "Si": 0.0, "Hf": 0.0, "Gd": 0.06, "Th": 0.01}, "lowest_empty_state_shares": {"O": 0.15, "Si": 0.0, "Hf": 0.84, "Gd": 0.0, "Th": 0.0}, "threshold_shift_V": -0.338, "largest_force_left_eV_per_angstrom": 0.197, "dopants": {"Gd": {"effective_coordination_number": 5.02, "oxygen_bond_angstrom": 2.276, "share_of_its_oxygens_on_Si": 0.55, "share_of_its_oxygens_on_Hf": 0.41}, "Th": {"effective_coordination_number": 5.3, "oxygen_bond_angstrom": 2.328, "share_of_its_oxygens_on_Si": 0.42, "share_of_its_oxygens_on_Hf": 0.5}}, "Si_O_Si_bridges": 41, "oxygens_on_one_Si": 14, "O_O_bonds": 0}, "structure_from_the_learned_potentials": {"cell_angstrom": [10.5, 10.5, 29.0], "elements": "O O Si O O O O Si O O O Si O O O Si O Si Si O O O O O O O Si O Si Si O O O Si O O Si O Si O Si O O O O Si O O Si O Si O O O O Si O O Si O O Si Si O O Si Si O Si Si O O O O Hf O O O O O O O O O Hf Hf O Hf Hf O O Hf O Hf O O O Hf O Hf Hf O O O O O O Hf Hf O O O Hf Hf O O Hf O Hf O O Hf O O O Hf O O O O Hf Hf O Hf O O O Hf O O O O Hf Hf O O O O O O O O Gd O Gd Gd O O Th O Gd Gd Th O Gd", "tags": "100010011000011001001011001001101010111110011001111100111000010011110011221211122212221211122112112121212221221112121211222212211112221121112121111111111111111111111", "positions_angstrom": [[6.487, 9.193, 9.71], [10.329, 9.98, 5.294], [3.38, 1.358, 5.997], [6.757, 5.049, 8.191], [0.746, 9.755, 9.84], [6.169, 8.656, 5.494], [4.841, 9.188, 7.676], [3.092, 1.864, 11.981], [8.156, 5.651, 12.373], [3.032, 5.545, 5.069], [8.821, 7.913, 5.37], [7.364, 7.682, 6.037], [7.902, 3.769, 6.222], [7.858, 9.688, 13.174], [3.184, 2.427, 10.396], [0.332, 0.782, 6.112], [10.494, 8.426, 7.402], [4.058, 2.096, 9.083], [10.331, 9.633, 8.491], [9.469, 2.91, 8.218], [9.472, 3.917, 10.845], [4.723, 3.605, 8.818], [4.657, 6.166, 9.58], [4.893, 0.715, 9.5], [10.488, 4.592, 6.514], [1.016, 7.548, 5.103], [10.315, 3.286, 9.584], [3.54, 8.05, 5.731], [9.413, 3.357, 6.657], [4.487, 7.173, 10.856], [9.924, 4.26, 13.604], [0.295, 0.471, 7.716], [0.415, 1.898, 10.17], [10.304, 8.426, 5.772], [2.321, 2.822, 13.037], [1.853, 0.997, 5.676], [9.465, 10.062, 13.411], [8.015, 7.078, 10.084], [3.315, 6.779, 13.594], [7.77, 3.031, 12.862], [0.711, 0.475, 10.948], [9.912, 2.078, 5.79], [6.963, 6.157, 5.733], [5.983, 7.154, 11.691], [0.857, 4.445, 8.992], [3.625, 4.202, 5.835], [1.872, 6.428, 7.234], [4.585, 1.555, 12.511], [7.722, 8.365, 9.122], [4.121, 8.639, 10.247], [5.598, 4.851, 9.297], [10.009, 0.204, 12.004], [3.558, 1.579, 7.604], [3.666, 2.724, 5.145], [3.466, 6.6, 11.962], [5.004, 9.613, 9.242], [2.306, 5.781, 14.463], [4.324, 0.111, 5.53], [2.386, 6.914, 5.75], [5.187, 4.408, 6.202], [7.48, 7.823, 7.636], [8.701, 7.288, 16.437], [4.714, 9.126, 6.075], [2.556, 3.998, 7.058], [10.321, 8.761, 13.858], [8.876, 4.095, 12.371], [7.226, 6.155, 11.164], [2.124, 0.542, 11.721], [6.7, 4.818, 6.579], [1.29, 4.928, 7.47], [6.504, 4.791, 10.643], [8.848, 9.505, 9.076], [6.451, 5.744, 23.867], [1.2, 8.498, 22.106], [2.917, 3.356, 18.42], [1.192, 5.77, 21.915], [10.072, 3.35, 16.291], [1.211, 4.662, 18.283], [6.473, 4.604, 20.138], [4.704, 8.5, 22.095], [4.703, 0.525, 21.91], [6.451, 0.494, 23.862], [1.189, 7.444, 18.089], [2.948, 5.745, 23.861], [9.953, 9.618, 22.404], [8.199, 1.781, 23.499], [2.961, 4.628, 20.201], [8.199, 7.03, 23.497], [1.221, 0.838, 19.802], [4.736, 2.13, 18.072], [9.425, 0.657, 14.603], [4.7, 1.783, 23.493], [4.699, 3.248, 22.104], [4.713, 0.862, 19.807], [6.511, 7.132, 19.932], [9.95, 8.183, 23.931], [9.917, 7.144, 19.963], [8.187, 0.845, 19.835], [6.448, 8.185, 23.918], [4.69, 6.055, 19.787], [4.7, 7.035, 23.488], [1.123, 9.92, 18.374], [6.448, 2.935, 23.928], [6.469, 1.948, 19.96], [1.196, 3.246, 22.104], [9.948, 5.741, 23.867], [8.206, 8.495, 22.106], [10.011, 8.696, 18.685], [9.946, 4.365, 22.397], [9.947, 2.933, 23.924], [4.688, 7.437, 18.164], [9.948, 4.625, 20.215], [8.215, 5.905, 19.766], [2.947, 4.366, 22.397], [9.957, 9.916, 20.317], [2.954, 8.184, 23.918], [2.907, 8.655, 18.53], [9.954, 0.492, 23.876], [10.066, 3.364, 18.336], [4.665, 4.732, 18.242], [2.948, 2.934, 23.924], [2.953, 9.617, 22.393], [8.206, 0.519, 21.919], [4.702, 5.77, 21.911], [9.879, 6.234, 16.054], [1.199, 1.781, 23.496], [2.955, 0.493, 23.86], [1.272, 2.132, 18.184], [3.024, 3.627, 16.308], [6.403, 9.884, 20.222], [6.474, 3.38, 18.353], [6.45, 4.366, 22.398], [8.197, 3.241, 22.104], [1.197, 7.032, 23.495], [9.915, 1.924, 19.875], [8.11, 2.013, 17.975], [8.198, 5.769, 21.915], [1.201, 5.997, 19.766], [6.436, 4.042, 16.332], [2.925, 7.149, 19.973], [1.196, 0.523, 21.915], [2.952, 9.901, 20.222], [6.457, 9.618, 22.393], [6.373, 8.658, 18.532], [6.507, 9.293, 16.513], [2.993, 1.94, 19.994], [5.201, 9.744, 14.061], [6.445, 1.306, 15.353], [2.896, 9.053, 16.477], [8.29, 4.594, 18.202], [2.66, 8.21, 13.862], [9.522, 8.736, 16.497], [1.356, 3.719, 14.701], [4.78, 6.556, 14.304], [6.569, 1.171, 13.184], [4.6, 5.086, 16.059], [7.527, 6.848, 15.428], [4.678, 9.977, 18.3], [4.657, 0.076, 15.946], [8.172, 7.301, 18.013], [8.205, 0.404, 16.343], [8.481, 4.472, 15.437], [1.135, 7.928, 15.399], [8.248, 9.886, 18.434], [6.463, 8.08, 13.921]]}, "structure_after_r2SCAN": {"cell_angstrom": [10.5, 10.5, 29.0], "elements": "O O Si O O O O Si O O O Si O O O Si O Si Si O O O O O O O Si O Si Si O O O Si O O Si O Si O Si O O O O Si O O Si O Si O O O O Si O O Si O O Si Si O O Si Si O Si Si O O O O Hf O O O O O O O O O Hf Hf O Hf Hf O O Hf O Hf O O O Hf O Hf Hf O O O O O O Hf Hf O O O Hf Hf O O Hf O Hf O O Hf O O O Hf O O O O Hf Hf O Hf O O O Hf O O O O Hf Hf O O O O O O O O Gd O Gd Gd O O Th O Gd Gd Th O Gd", "tags": "100010011000011001001011001001101010111110011001111100111000010011110011221211122212221211122112112121212221221112121211222212211112221121112121111111111111111111111", "positions_angstrom": [[6.48, 9.26, 9.682], [10.329, 9.98, 5.294], [3.38, 1.358, 5.997], [6.757, 5.049, 8.191], [0.79, 9.766, 9.801], [6.169, 8.656, 5.494], [4.841, 9.188, 7.676], [2.964, 2.002, 11.888], [8.102, 5.745, 12.298], [3.032, 5.545, 5.069], [8.821, 7.913, 5.37], [7.364, 7.682, 6.037], [7.902, 3.769, 6.222], [7.846, 9.915, 13.187], [3.065, 2.467, 10.286], [0.332, 0.782, 6.112], [10.494, 8.426, 7.402], [4.032, 2.121, 9.062], [10.331, 9.633, 8.491], [9.469, 2.91, 8.218], [9.387, 3.964, 10.722], [4.723, 3.605, 8.818], [4.658, 6.234, 9.404], [4.89, 0.763, 9.505], [10.488, 4.592, 6.514], [1.016, 7.548, 5.103], [10.319, 3.317, 9.551], [3.54, 8.05, 5.731], [9.413, 3.357, 6.657], [4.434, 7.202, 10.704], [9.967, 4.44, 13.381], [0.295, 0.471, 7.716], [0.433, 1.945, 10.124], [10.304, 8.426, 5.772], [2.125, 2.958, 12.859], [1.853, 0.997, 5.676], [9.501, 10.072, 13.217], [7.983, 7.113, 10.05], [3.257, 6.865, 13.33], [7.787, 3.198, 12.879], [0.715, 0.514, 10.872], [9.912, 2.078, 5.79], [6.963, 6.157, 5.733], [5.903, 7.244, 11.559], [0.862, 4.471, 8.985], [3.625, 4.202, 5.835], [1.872, 6.428, 7.234], [4.468, 1.854, 12.43], [7.706, 8.404, 9.107], [4.068, 8.692, 10.174], [5.566, 4.881, 9.257], [9.921, 0.261, 11.804], [3.558, 1.579, 7.604], [3.666, 2.724, 5.145], [3.401, 6.519, 11.73], [4.989, 9.661, 9.222], [2.32, 5.903, 14.302], [4.324, 0.111, 5.53], [2.386, 6.914, 5.75], [5.187, 4.408, 6.202], [7.48, 7.823, 7.636], [8.693, 7.249, 16.11], [4.714, 9.126, 6.075], [2.556, 3.998, 7.058], [10.184, 8.621, 13.431], [8.869, 4.228, 12.242], [7.143, 6.231, 11.117], [2.094, 0.601, 11.705], [6.7, 4.818, 6.579], [1.29, 4.928, 7.47], [6.406, 4.852, 10.642], [8.849, 9.527, 9.07], [6.39, 5.828, 23.428], [1.14, 8.582, 21.667], [2.857, 3.409, 18.08], [1.132, 5.855, 21.476], [9.913, 3.294, 15.98], [1.148, 4.713, 17.876], [6.442, 4.688, 19.751], [4.644, 8.584, 21.655], [4.642, 0.609, 21.47], [6.39, 0.578, 23.423], [1.148, 7.514, 17.698], [2.888, 5.83, 23.421], [9.893, 9.702, 21.964], [8.138, 1.865, 23.06], [2.868, 4.709, 19.807], [8.139, 7.114, 23.057], [1.157, 0.89, 19.382], [4.678, 2.139, 17.678], [9.832, 0.56, 14.461], [4.64, 1.867, 23.054], [4.639, 3.333, 21.665], [4.658, 0.907, 19.398], [6.438, 7.21, 19.493], [9.89, 8.267, 23.492], [9.876, 7.206, 19.563], [8.108, 0.896, 19.415], [6.388, 8.27, 23.479], [4.638, 6.14, 19.388], [4.64, 7.119, 23.049], [1.052, 9.975, 17.965], [6.388, 3.019, 23.488], [6.388, 2.007, 19.586], [1.136, 3.33, 21.664], [9.887, 5.825, 23.428], [8.146, 8.579, 21.667], [9.951, 8.746, 18.293], [9.885, 4.449, 21.957], [9.886, 3.017, 23.485], [4.631, 7.45, 17.698], [9.887, 4.699, 19.794], [8.157, 5.968, 19.358], [2.886, 4.45, 21.957], [9.886, 9.98, 19.889], [2.893, 8.269, 23.478], [2.856, 8.722, 18.112], [9.893, 0.577, 23.436], [9.992, 3.412, 17.99], [4.61, 4.736, 17.959], [2.887, 3.018, 23.484], [2.893, 9.702, 21.953], [8.145, 0.603, 21.479], [4.641, 5.854, 21.472], [9.881, 6.226, 15.728], [1.138, 1.866, 23.056], [2.894, 0.578, 23.421], [1.214, 2.197, 17.81], [3.023, 3.676, 16.03], [6.352, 9.946, 19.79], [6.4, 3.431, 17.999], [6.39, 4.45, 21.959], [8.136, 3.326, 21.664], [1.137, 7.116, 23.056], [9.85, 1.968, 19.475], [8.025, 2.066, 17.636], [8.137, 5.853, 21.475], [1.152, 6.069, 19.341], [6.284, 4.077, 16.027], [2.883, 7.218, 19.538], [1.135, 0.607, 21.475], [2.894, 9.962, 19.791], [6.396, 9.702, 21.954], [6.318, 8.708, 18.094], [6.406, 9.322, 16.056], [2.941, 1.985, 19.598], [5.092, 9.984, 13.734], [6.458, 1.432, 15.038], [2.858, 9.189, 16.093], [8.213, 4.646, 17.806], [2.561, 8.293, 13.454], [9.447, 8.731, 16.117], [1.241, 3.854, 14.585], [4.722, 6.746, 14.042], [6.477, 1.316, 12.875], [4.51, 5.275, 15.792], [7.456, 6.787, 15.193], [4.641, 10.007, 17.898], [4.567, 0.306, 15.633], [8.149, 7.348, 17.675], [8.226, 0.482, 15.934], [8.306, 4.464, 15.115], [1.066, 8.035, 15.039], [8.176, 9.926, 18.016], [6.39, 8.282, 13.873]]}, "run_times": ["melt and quench of 2 cells with the learned potential PET-MAD, 64 runs (165 atoms): 2,091 to 6,829 s each on 4 vCPUs (AMD EPYC, Intel Xeon).", "r²SCAN relaxation in VASP, 128 runs (165 atoms): 1,042 to 4,880 s each on 16 vCPUs (AMD EPYC, Intel Xeon).", "HSE06 single point in VASP, 4 runs (165 atoms): 1,781 to 2,546 s each on 16 vCPUs (AMD EPYC)."]}